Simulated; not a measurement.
{"material": "amorphous Si₈₀P₂₀ oxide", "nominal_atomic_percent": {"O": 67.74, "P": 6.45, "Si": 25.81}, "how_its_cells_were_made": "The learned potential PET-MAD-S 1.6 cooled 6 melts of about 98 atoms (starting temperature 4300 to 4500 K) at 96 to 99 K/ps, with its pressure corrected to DFT's, to 45% of their starting temperature, and then to 300 K in a few ps. VASP, in r²SCAN+rVV10 without spin, then relaxed each glass's atoms and volume at 0 K. Springs kept the hot anions from pairing. So fast a quench leaves more disorder than a real glass has, and the composition may really crystallise or unmix.", "cell": "Number 2 of 6. One cell's values scatter about the glass's.", "atoms_in_the_cell": {"O": 65, "P": 6, "Si": 25}, "structure": {"method": "A learned potential's quench, last relaxed in r²SCAN+rVV10 by our DFT code.", "cubic_cell_side_angstrom": 11.309, "positions_angstrom": {"O": [[7.64, 9.13, 7.96], [6.87, 3.31, 3.81], [9.01, 10.53, 0.93], [0.48, 3.61, 7.27], [0.74, 6.56, 6.93], [0.58, 2.17, 5.12], [9.48, 8.06, 1.67], [8.35, 1.44, 11.07], [10.08, 6.02, 5.39], [4.96, 6.9, 1.93], [7.75, 4.89, 5.55], [5.27, 3.87, 5.79], [7.85, 7.36, 6.12], [4.86, 0.43, 9.57], [9.96, 5.68, 10.84], [10.05, 5.52, 2.11], [5.43, 8.09, 7.0], [1.37, 10.53, 1.04], [7.7, 5.51, 9.7], [2.89, 8.71, 7.78], [9.49, 10.98, 7.29], [1.99, 6.76, 2.42], [1.88, 10.05, 9.84], [1.06, 4.78, 5.04], [7.72, 6.31, 1.05], [6.99, 0.42, 7.99], [4.54, 1.63, 4.58], [8.72, 10.64, 9.69], [7.34, 0.55, 4.19], [1.02, 7.41, 4.63], [8.44, 2.05, 2.26], [2.23, 0.3, 5.72], [0.74, 2.91, 9.72], [5.6, 5.45, 11.25], [10.77, 9.92, 2.78], [2.02, 9.33, 3.25], [5.76, 1.48, 2.39], [8.12, 9.74, 3.22], [3.36, 0.7, 2.51], [6.98, 9.87, 5.66], [5.01, 9.14, 9.42], [5.21, 10.7, 3.63], [2.85, 3.11, 6.11], [0.68, 7.91, 8.97], [9.91, 4.05, 8.79], [3.71, 7.5, 4.21], [7.64, 3.79, 0.38], [6.54, 10.61, 11.2], [4.68, 10.57, 7.25], [4.51, 4.38, 2.01], [10.32, 8.82, 6.19], [0.56, 10.2, 7.63], [5.76, 5.84, 4.18], [3.35, 5.94, 0.3], [4.83, 1.84, 7.27], [0.97, 0.47, 3.46], [0.72, 5.37, 9.04], [8.32, 6.67, 3.61], [3.88, 10.05, 0.22], [11.04, 11.18, 5.48], [0.89, 5.39, 0.58], [6.12, 8.49, 3.77], [10.2, 3.32, 0.69], [9.94, 6.59, 8.41], [1.91, 8.07, 0.2]], "P": [[4.62, 0.78, 3.22], [10.64, 10.18, 6.63], [1.03, 0.67, 4.98], [0.17, 6.64, 8.32], [4.61, 5.57, 1.16], [0.18, 3.82, 8.76]], "Si": [[4.5, 9.09, 7.86], [9.31, 9.59, 2.19], [9.27, 5.43, 9.43], [8.5, 6.26, 5.16], [7.19, 5.26, 11.27], [7.15, 1.82, 3.24], [10.68, 4.88, 0.77], [8.09, 11.14, 11.08], [4.36, 2.55, 5.9], [0.34, 6.19, 5.37], [2.3, 9.66, 0.06], [8.16, 10.63, 8.2], [1.56, 9.27, 8.5], [0.99, 10.38, 2.6], [1.32, 3.41, 5.86], [6.95, 8.58, 6.6], [5.08, 10.4, 10.48], [6.76, 10.15, 4.06], [8.88, 6.65, 2.13], [2.24, 7.78, 3.64], [6.37, 4.47, 4.78], [5.19, 7.23, 3.56], [8.7, 2.63, 0.79], [1.96, 6.57, 0.85], [5.35, 0.52, 8.01]]}}, "density": {"method": "The volume that VASP's r²SCAN+rVV10 gave after the learned potential's quench.", "known_error": "It was 4% from the measured density (root mean square) in 45 oxide glasses and dense films.", "g_per_cm3": 2.21}, "thermal_conductivity": {"method": "Calculated by the harmonic theory of Allen and Feldman, in r²SCAN+rVV10 without spin, by our plane-wave PAW DFT code. That relaxed the cell's atoms again at its volume, to 0.003 eV/Å, and found its force constants by perturbation theory, at 500 eV and Γ. They were interpolated to 4×4×4 wavevectors, with the long-ranged forces of the Born charges. A mode's diffusivity sums its couplings to the others by the heat flux, and we gave that sum's delta function a Gaussian's standard deviation of 1.6 meV, which is four spacings of the lower half of the modes. The modes have Bose–Einstein statistics, and the structure is frozen at every temperature. Anharmonicity, the long free paths of sound waves, any electrons' heat and a film's interfaces are left out.", "known_error": "It usually reads low, and it failed its check on films. For about 55 bulk oxide glasses at room temperature, it gave a median 0.8 of the measured value, and 0.65 to 1.1 for eight in ten. About a quarter of those were measured as diffusivities, which we multiplied by our own heat capacities. For 19 oxide and nitride films the median was 0.8 too, but that range was 0.5 to 1.6, and it predicted the changes between one laboratory's films no better than assuming none. In–Zn and In–Ga–Zn oxides read 0.45 to 0.75, and no oxide of Hf or Zr could be checked. Other temperatures are nearly unchecked, and the cold values can be much lower still, as Si₃N₄'s was at 100 K.", "at_300_k_w_per_m_k": 0.916, "along_x_y_and_z_at_300_k_w_per_m_k": [1.06, 0.927, 0.766], "by_temperature_w_per_m_k": {"100 K": 0.462, "150 K": 0.637, "200 K": 0.76, "250 K": 0.849, "300 K": 0.916, "400 K": 1.01, "500 K": 1.07, "600 K": 1.1}}, "dielectric_response": {"method": "Perturbation theory in r²SCAN+rVV10 by our DFT code, on a shifted 2×2×2 mesh, with the ions' part from the harmonic modes at Γ. One soft mode can dominate that part in a cell.", "known_error": "These weren't themselves checked against measurements. In 356 oxide cells both constants were a median 2% above those of a method in VASP, whose static constant erred by about 25% against measured oxides. That one was 1.6 to 1.8 times too high for five of nine films with much La or Zr, and only 0.4 to 0.6 of the four highest measured constants, those of Nb₂O₅, SrTa₂O₆, LaLuO₃ and a bismuth borate.", "electronic_dielectric_constant": 2.13, "static_dielectric_constant": 3.97, "mean_born_charges_e": {"O": -1.56, "P": 3.33, "Si": 3.26}}, "run_times": ["r²SCAN+rVV10 relaxation, perturbation theory with a field and Allen–Feldman sums in our DFT code (96 atoms): 526 s on 16 vCPUs (Intel Xeon)."]}